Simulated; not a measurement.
{"formula": "HoZn3", "space_group": "Pnma", "property": "electron–phonon coupling and superconductivity", "method": {"name": "Harmonic phonons and their coupling to the electrons by linear response in r²SCAN, without spin–orbit coupling, and then the isotropic Eliashberg equations, with an assumed μ* of 0.13, the conventional value (arXiv:cond-mat/9604124), which we take at the phonons' root mean square energy", "program": "our DFT code", "known_error": "In our tests on 39 superconductors it gave 0.3 to 5.5 times the measured transition temperature, and typically 1.3 times, on 20 its λ was typically 1.5 times the value inferred from experiment, and a few metals that hardly superconduct, or don't, got transitions of up to 12 K, but no crystal in those tests has 4f moments."}, "notes": ["The mesh of phonons stands for a supercell 12 Å wide. The electrons' smearing of 0.4 eV, with which the phonons were calculated, can hide a weak charge-density wave. For the sums over the Fermi surface, the phonons and their coupling were interpolated onto a much denser mesh.", "The 4f moments of Ho, which would break the pairs and could remove any transition, are left out.", "Our own script gets the gap at 0 K, which is Δ and not 2Δ, from the isotropic transition by Mitrović's fit, the coherence length from that gap, and the penetration depth from λ and the plasma energy, as means over directions for a crystal without defects.", "The remaining notes are on the crystal's structure and ground state.", "Ho is calculated as trivalent, with its 4f electrons held in the core, so their moment and levels are left out. Its PAW file is pslibrary's, regenerated with an added f projector that was set by agreement with VASP."], "caution": "Some of these results are doubtful; see the notes after them.", "structure": {"cell": {"a": 6.62, "b": 4.308, "c": 9.925}, "sites": [["Ho", "4c", 0.2198, 0.25, 0.1615], ["Zn", "4c", 0.0831, 0.25, 0.8534], ["Zn", "4c", 0.2795, 0.25, 0.4563], ["Zn", "4c", 0.4624, 0.25, 0.895]], "relaxed_in": "r²SCAN", "starting_structure": "a measured one from the Crystallography Open Database"}, "values": {"electron_phonon_coupling_lambda": 0.42, "lambda_by_the_element_that_moves": {"Ho": 0.15, "Zn": 0.27}, "three_lowest_branches_share_of_lambda_percent": 16, "most_strongly_coupled_share_of_the_zone_that_gives_half_of_lambda_percent": 44, "superconducting_temperature_without_4f_moments_K": 0.29, "superconducting_temperature_at_other_mu_star_without_4f_moments_K": {"0.10": 0.64, "0.16": 0.1}, "superconducting_temperature_anisotropic_without_4f_moments_K": 0.3, "superconducting_temperature_by_mcmillans_formula_without_4f_moments_K": 0.33, "superconducting_temperature_by_allen_and_dynes_formula_without_4f_moments_K": 0.34, "superconducting_gap_without_4f_moments_meV": 0.044, "london_penetration_depth_without_4f_moments_nm": 62, "coherence_length_without_4f_moments_nm": 1700, "sommerfeld_coefficient_with_phonon_enhancement_mJ_per_K2_per_mol_of_formula_units": 5.3, "states_of_both_spins_at_fermi_level_per_eV_per_atom": 0.4, "plasma_energy_eV": 3.8, "root_mean_square_fermi_speed_1e6_m_per_s": 0.5, "coupling_weighted_logarithmic_mean_phonon_energy_meV": 12, "coupling_weighted_root_mean_square_phonon_energy_meV": 14, "lambda_times_mean_square_phonon_energy_meV2": 79, "phonon_energy_below_which_half_of_lambda_lies_meV": 11, "highest_phonon_energy_meV": 27}, "ground_state": {"method": "r²SCAN", "program": "our DFT code", "energy_above_hull_meV_per_atom": 0, "magnetic_order_without_4f_moments": "none"}, "notes_on_the_results": {"notes": ["The anisotropic transition temperature is from equations that let the gap vary over the Fermi surface, and follow the density of states away from the Fermi level. At a quarter of that temperature, the middle 90% of the states at the Fermi level have gaps of 0.038 to 0.050 meV, a spread of 29% of their mean. With a transition under 1 K, that spread is unsure, and isn't among the values.", "With an eighth of the points on the mesh for the Fermi surface, λ comes out within 1%, and the transition within 0.1 K. The full mesh's density of states is within 3% of the converged one. The phonons' own mesh wasn't refined. At q = (0, 0, 0.5), q = (0, 0.5, 0), q = (0, 0.5, 0.5), q = (0.5, 0, 0), q = (0.5, 0.5, 0) and q = (0.5, 0.5, 0.5) in the reciprocal axes of the cell that is given, where a distortion would double the primitive cell, the phonons are merely interpolated, so an instability there could be missed.", "The remaining notes are on the crystal's structure and ground state.", "Only estimates put some other structures of this formula higher, so one may still be lower. They rest partly on a stored DFT result in VASP's r²SCAN, shifted by a fit to the scale of our DFT code's r²SCAN, and partly on a structure that a learned potential relaxed, and DFT didn't."]}, "run_times": {"this_property": ["Our DFT code, r²SCAN single point (16 atoms, 36 k-points): 12 s on 4 vCPUs (Intel Xeon).", "Our DFT code, r²SCAN single point (16 atoms, 324 k-points): 16 s on 16 vCPUs (Intel Xeon).", "Our DFT code, r²SCAN relaxation (16 atoms, 140 k-points, 2 steps): 5 s on 16 vCPUs (AMD EPYC).", "Our DFT code, r²SCAN DFPT electron–phonon coupling with its ground state, Boltzmann resistivity and Eliashberg equations (16 atoms, 162 k-points, 6-point q-mesh, 3,072-point fine k- and q-mesh): 70 min on 60 vCPUs (Intel Xeon).", "Together these used 70 vCPU-hours."]}}